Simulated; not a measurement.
{"subject": "a clean grain boundary", "material": "W (bcc)", "boundary": "Σ5 (430)/(100)[001] asymmetric tilt boundary", "method": "Plane-wave PAW DFT in our DFT code, at 0 K, without vibrations or spin–orbit coupling. The cell is a periodic bicrystal of 86 atoms, with two equivalent boundaries about 14 Å apart. r²SCAN relaxed its atoms (to 0.01 eV/Å, from a shaken start in place of the program's test for saddles) and its third vector, with the other two held at r²SCAN's bulk lattice. The boundary's energy is the bicrystal's excess over the perfect crystal, on the same k-points in the plane. The work of separation is the energy to part one boundary into two faces in the same repeat, so it has no plastic work and no larger reconstruction. The faces are as the cut leaves them, and may keep part of the boundary. r²SCAN relaxed the faces on a coarser mesh, and their energy is on the bicrystal's. The values in PBEsol and RPBE are single points on r²SCAN's structures, scaled evenly to each method's own bulk volume. The bicrystal's mesh has 72 k-points, a Gaussian smearing of 0.15 eV is extrapolated to none, and the smooth cutoff's middle is 450 eV in r²SCAN, 450 eV in PBEsol and 450 eV in RPBE. The search for lower electronic states was on for these energies.", "search": "Potentials only proposed the structures. 2,463 trials, many with annealing, varied the grains' slide and the boundary's number of atoms, in repeats of up to 2 coincidence cells. Most ran on the learned potential NEP89, and the learned potential PET-MAD ranked the best. The first two searches, which were independent, ended on the same energy. r²SCAN relaxed 5 candidates, and this is the lowest that ended soundly, or the simplest within 0.003 J/m² plus 0.7% of it. The cut is the weakest that the potential found among 72 flat and wavy ones, with the two weakest compared in r²SCAN.", "lab_check": "This sort missed its lab check, of clean boundaries in metals. The median of three of our higher-energy boundaries stood for a polycrystal. The energies were measured hot, and ours are at 0 K. Works of separation are unchecked.", "our_tests": "These are of samples from all our crystals. Of 62 boundaries searched again, about three times as long and from other seeds, 4 fell by 3 to 5% in energy and no other by over 1%. In 30, grains 1.7 times as thick changed the energy by 1.3% on average (at most 6.5%), and the excess volume by 0.03 Å (10% of its mean). Relaxing 13 again, with no symmetry and the program's own tolerances and test for saddles, left 12 within 0.5%, while one grain of the other transformed. On six, VASP's r²SCAN was within 3% of our DFT code's in the work of separation, and in the energy within 4%, or 0.003 J/m² for a twin of 0.02.", "geometry": {"disorientation_deg": 36.9, "lower_grain's_directions": {"x": "[001]", "y": "[3-40]"}, "r²SCAN_lattice_constants_A": [3.169, 3.169, 3.169], "in_series": ["the misorientation of the (310) twin, on other planes through [001], at 18.4° (the plane's inclination to (310))"]}, "boundary_energy_J_m2": {"r²SCAN": 2.833, "PBEsol": 2.708, "RPBE": 2.519}, "work_of_separation_J_m2": {"r²SCAN": 5.29, "PBEsol": 5.45, "RPBE": 4.59}, "agreement": "The methods agree on the sign of the boundary's energy, and span 11% of r²SCAN's value. The methods agree on the sign of the work of separation, and span 16% of r²SCAN's value.", "r²SCAN_plain_faces": {"about": "r²SCAN relaxed the perfect crystal's slab, 14 Å thick or more and in its smallest repeat, at the flat cut on this plane that the potential found weakest. Where the grains' planes differ, it's the mean of their two slabs. The work to those faces is the work of that cleaving less the boundary's energy.", "work_of_cleaving_the_perfect_crystal_J_m2": 8.19, "work_of_separation_to_those_faces_J_m2": 5.36}, "r²SCAN_form": {"about": "A bond joins atoms within 3.83 Å. An atom is disturbed if its nearest shells, of twelve or more atoms, lie, as a root mean square, over a tenth of the shortest bond from their places in either grain. A hole's radius is the distance from its middle to the nearest nucleus. Counts are for one boundary.", "excess_volume_A3_per_A2": 0.32, "repeat_in_coincidence_cells": 1, "repeat's_area_A2": 50.2, "the_boundary's_plane_is": "no mirror or glide plane", "disturbed_atoms_per_nm2": 33.9, "net_bonds_missing_per_nm2": 11.9, "bonds_cut_in_separation_per_nm2": 49.8, "shortest_distances_A": {"bicrystal": {"W–W": 2.5}, "bulk": {"W–W": 2.74}}, "roomiest_hole's_radius_A": {"bicrystal": 2.19, "bulk": 1.77}}, "r²SCAN_sites": {"about": "The 12 most disturbed of the boundary's unlike sites, and then the bulk's.", "columns": ["element", "height_over_the_boundary_A", "in_each_repeat", "bonds", "shortest_bond_A", "mean_bond_A", "voronoi_volume_A3", "bader_charge_e"], "rows": [["W", 0.08, 1, 14, 2.63, 3.03, 17.9, 0.04], ["W", 1.69, 1, 13, 2.58, 3.04, 18.8, 0.07], ["W", 0.47, 1, 13, 2.5, 2.93, 15.9, -0.06], ["W", 0.36, 1, 13, 2.64, 2.99, 17.5, 0.07], ["W", -1.72, 1, 15, 2.68, 3.05, 16.7, 0.07], ["W", -0.43, 1, 13, 2.59, 2.96, 17.0, 0.03], ["W", 1.88, 1, 13, 2.59, 2.95, 16.8, 0.03], ["W", -1.5, 1, 13, 2.5, 2.9, 15.7, -0.06], ["W", -2.0, 1, 13, 2.64, 2.94, 16.8, -0.02], ["W", 1.7, 1, 14, 2.65, 3.03, 17.9, 0.04], ["W", -0.82, 1, 14, 2.65, 3.05, 18.3, 0.05], ["W", -0.69, 1, 12, 2.58, 2.91, 16.6, -0.14], ["W", "bulk", null, 14, 2.74, 2.93, 15.9, 0.0]]}, "r²SCAN_other_forms": [{"repeat_in_coincidence_cells": 1, "boundary_energy_J_m2": 2.869, "excess_volume_A3_per_A2": 0.34}, {"repeat_in_coincidence_cells": 1, "boundary_energy_J_m2": 2.907, "excess_volume_A3_per_A2": 0.36}], "r²SCAN_structure": {"about": "The relaxed bicrystal, in Cartesian Å. One boundary lies at z = 13.95, and the other at about -1.", "cell": [[3.169, 0.0, 0.0], [0.0, 15.845, 0.0], [1.351, 3.837, 27.894]], "atoms": ["W 3.06 3.19 0.04", "W 1.42 5.29 0.72", "W 0.09 7.64 0.93", "W 1.59 9.86 1.22", "W 0.07 12.05 1.48", "W 1.63 14.26 1.81", "W 3.17 0.66 2.12", "W 1.55 2.83 2.43", "W 3.11 5.03 2.84", "W 1.58 7.28 3.13", "W 3.18 9.52 3.42", "W 1.61 11.75 3.72", "W 3.19 13.96 4.03", "W 1.59 16.16 4.35", "W 3.15 2.52 4.67", "W 1.56 4.73 5.02", "W 3.16 6.97 5.33", "W 1.59 9.20 5.63", "W 3.19 11.42 5.93", "W 1.60 13.64 6.26", "W 3.17 15.84 6.58", "W 1.57 2.21 6.90", "W 3.15 4.42 7.23", "W 1.58 6.65 7.54", "W 3.18 8.88 7.83", "W 1.61 11.11 8.14", "W 3.19 13.32 8.49", "W 1.58 15.53 8.82", "W 3.14 1.89 9.14", "W 1.56 4.10 9.44", "W 3.16 6.32 9.74", "W 1.59 8.56 10.03", "W 3.23 10.81 10.32", "W 1.62 13.02 10.74", "W 3.16 15.18 11.04", "W 1.54 1.58 11.35", "W 3.10 3.79 11.68", "W 1.58 5.98 11.94", "W 3.08 8.21 12.23", "W 1.75 10.55 12.44", "W 3.27 12.65 13.12", "W 1.55 14.87 13.26", "W 3.16 17.07 13.52", "W 1.15 3.53 14.03", "W 3.77 6.64 14.31", "W 3.65 9.68 14.41", "W 2.51 14.59 15.63", "W 2.14 11.47 15.65", "W 2.25 17.80 15.82", "W 2.30 5.07 15.84", "W 2.18 8.19 15.91", "W 3.85 13.01 17.24", "W 3.87 16.17 17.29", "W 3.88 3.50 17.40", "W 3.80 9.86 17.40", "W 3.83 6.64 17.47", "W 2.29 14.60 18.87", "W 2.24 11.44 18.89", "W 2.27 17.76 18.95", "W 2.25 8.26 19.01", "W 2.26 5.07 19.02", "W 3.85 13.02 20.45", "W 3.85 16.19 20.49", "W 3.84 9.84 20.53", "W 3.84 3.50 20.57", "W 3.83 6.66 20.61", "W 2.26 14.61 22.04", "W 2.27 11.43 22.05", "W 2.25 17.77 22.10", "W 2.28 8.24 22.17", "W 2.23 5.08 22.19", "W 3.86 13.04 23.58", "W 3.89 9.83 23.65", "W 3.81 16.18 23.66", "W 3.82 3.52 23.76", "W 3.84 6.67 23.81", "W 2.34 11.50 25.14", "W 2.22 14.61 25.21", "W 2.27 17.72 25.23", "W 2.38 8.21 25.41", "W 2.01 5.09 25.42", "W 4.04 10.01 26.64", "W 3.92 13.04 26.75", "W 3.37 16.15 27.03", "W 1.36 18.46 27.54", "W 2.97 4.81 27.80"]}, "run_times": ["search for the boundary's low forms, on the learned potential NEP89 (in LAMMPS) and the learned potential PET-MAD, 2 runs: 507 to 833 s each on 16 vCPUs (AMD EPYC, Intel Xeon).", "r²SCAN relaxation of the bulk, in our DFT code (1 atoms): 18 s on 16 vCPUs (AMD EPYC).", "r²SCAN relaxation of one form of the boundary, with single points of it and of the perfect crystal, in our DFT code, 4 runs (78 to 86 atoms): 530 to 920 s each on 16 vCPUs (AMD EPYC, AMD EPYC 9755, Intel Xeon, Intel Xeon 6975P-C).", "r²SCAN relaxation of one form of the boundary, with single points of it and of the perfect crystal, in our DFT code (162 atoms): 579 s on 32 vCPUs (Intel Xeon).", "r²SCAN single points of the bicrystal and the perfect crystal, in our DFT code, 3 runs (78 to 86 atoms): 1,612 to 2,742 s each on 16 vCPUs (AMD EPYC 9755, Intel Xeon).", "search for the weakest cut, on the learned potential PET-MAD (86 atoms): 74 s on 16 vCPUs (AMD EPYC).", "r²SCAN relaxation and single point of the cleaved cell, in our DFT code, 3 runs (45 to 86 atoms): 558 to 5,957 s each on 16 vCPUs (AMD EPYC, AMD EPYC 9755).", "PBEsol relaxation of the bulk, in our DFT code (1 atoms): 13 s on 16 vCPUs (AMD EPYC).", "PBEsol single points of the bicrystal and the perfect crystal, in our DFT code (45 atoms): 1,198 s on 16 vCPUs (Intel Xeon).", "PBEsol single point of the cleaved cell, in our DFT code (86 atoms): 692 s on 16 vCPUs (AMD EPYC).", "RPBE relaxation of the bulk, in our DFT code (1 atoms): 14 s on 16 vCPUs (AMD EPYC).", "RPBE single points of the bicrystal and the perfect crystal, in our DFT code (86 atoms): 668 s on 16 vCPUs (AMD EPYC).", "RPBE single point of the cleaved cell, in our DFT code (86 atoms): 697 s on 16 vCPUs (Intel Xeon).", "search for the perfect crystal's weakest flat cut, on the learned potential PET-MAD (45 atoms): 20 s on 8 vCPUs (AMD EPYC).", "r²SCAN relaxation and single point of the cleaved cell, in our DFT code (9 atoms): 76 s on 8 vCPUs (AMD EPYC)."]}